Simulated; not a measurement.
{"formula": "Li4Sr3Ge2N6", "space_group": "C2/m", "property": "elastic stiffness", "method": {"name": "r²SCAN, from the stresses under strains of about 1% with the atoms relaxed, at 0 K", "program": "dft", "known_error": "In our tests of r²SCAN on semiconductors and insulators without moments, the bulk modulus was typically 6% from the measured one (167 crystals), and the shear modulus 4%, mostly too high (57)."}, "notes": ["The constants are the independent ones, in Voigt's notation, with x along a and y in the plane of a and b.", "The first three moduli are a polycrystal's, as Hill's means of Reuss's and Voigt's bounds, and they give the sound speeds and the Debye temperature. The hydrostatic bulk modulus is a single crystal's, in the limit of zero pressure. The minimum conductivity is Cahill's estimate of what vibrations alone would carry in the same solid fully disordered, at high temperature, and isn't the crystal's.", "An elastically stable crystal can still have unstable vibrations.", "The remaining notes are on the crystal's structure and ground state.", "The gap in r²SCAN is typically 20 to 30% too narrow, by our tests."], "structure": {"cell": {"a": 6.143, "b": 9.991, "c": 6.307, "beta": 91.36}, "sites": [["Li", "8j", 0.1371, 0.3207, 0.8811], ["Sr", "2a", 0, 0, 0], ["Sr", "4h", 0, 0.1901, 0.5], ["Ge", "4i", 0.388, 0, 0.6792], ["N", "4i", 0.3014, 0, 0.3694], ["N", "8j", 0.2039, 0.3441, 0.1982]], "relaxed_in": "r²SCAN", "starting_structure": "a measured one from the Crystallography Open Database"}, "values": {"bulk_modulus_GPa": 91.5, "shear_modulus_GPa": 59.1, "young_modulus_GPa": 146, "poisson_ratio": 0.23, "elastically_stable": true, "elastic_constants_GPa": {"C11": 164, "C12": 65.2, "C13": 60.7, "C22": 151, "C23": 46.5, "C33": 171, "C44": 52.8, "C55": 72.7, "C66": 71.9, "C15": -4.6, "C25": -5.4, "C35": -16.1, "C46": -6.3}, "density_g_per_cm3": 4.46, "hydrostatic_bulk_modulus_GPa": 90.8, "bulk_modulus_bounds_GPa": [90.8, 92.3], "shear_modulus_bounds_GPa": [57.8, 60.4], "universal_anisotropy_index": 0.24, "bulk_over_shear_modulus": 1.55, "young_moduli_along_x_y_z_GPa": [125, 121, 142], "linear_compressibilities_along_x_y_z_per_TPa": [3.08, 4.2, 3.74], "longitudinal_sound_speed_km_per_s": 6.18, "transverse_sound_speed_km_per_s": 3.64, "mean_sound_speed_km_per_s": 4.03, "debye_temperature_K": 512, "minimum_lattice_thermal_conductivity_W_per_m_K": 1.4}, "ground_state": {"method": "r²SCAN", "program": "dft", "energy_above_hull_meV_per_atom": 0, "magnetic_order": "none"}, "run_times": {"this_property": ["r²SCAN relaxation in a fixed cell for the elastic constants, 6 runs (15 atoms, 90 k-points): from 15 s (1 step) to 41 s (5 steps) on 4 vCPUs (Intel Xeon), summing to 2.9 min.", "r²SCAN relaxation in a fixed cell for the elastic constants, 3 runs (15 atoms, 90 k-points, 5 steps): 8 to 10 s each on 16 vCPUs (AMD EPYC), summing to 27 s.", "Together these used 19 vCPU-minutes."]}}